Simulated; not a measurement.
{"formula": "Cu3NbTe3S", "space_group": "R3m", "property": "dielectric response", "method": {"name": "r²SCAN perturbation theory for the field, and r²SCAN+rVV10 finite displacements for the vibrations, at 0 K", "program": "dft", "known_error": "In our tests against measurements, in r²SCAN, electronic permittivities over 5, in transition metals' compounds, were typically 16% too high (12 crystals), and static ones under 20 in those compounds were 13% off (10, mostly measured at room temperature)."}, "notes": ["In our tests on crystals that have gaps under 1.5 eV and no Pb or Bi, the electronic permittivity was up to 40% off.", "Our six compounds of Cu had electronic permittivities 15 to 38% too high.", "The indices and the reflectance, at normal incidence, hold well below the gap and above the vibrations, and the polarisability is by Clausius and Mossotti's relation. A single permittivity is a mean over directions, and the single index and the reflectance follow from the mean electronic permittivity. The principal indices are listed lowest first, and the birefringence is their spread.", "Tensors have x along a and y in the plane of a and b, and a Born tensor is that of the atom at its site's listed position, with a row for each direction of the field.", "The listed frequencies are harmonic, at Γ and transverse, with each degenerate set given once. Stability away from Γ wasn't calculated.", "The static permittivity is for a cell that keeps its shape, so it leaves out any part from a piezoelectric strain.", "The values leave out spin–orbit coupling.", "The remaining notes are on the crystal's structure and ground state.", "r²SCAN+rVV10 puts Cu's and Ag's filled d levels too high, so such a compound's gap is typically 0.6 to 1.1 eV too narrow, and can close."], "values": {"static_permittivity": 9.03, "electronic_permittivity": 8.71, "ionic_permittivity": 0.32, "refractive_index": 2.95, "principal_refractive_indices": [2.84, 3.005, 3.005], "birefringence": 0.165, "reflectance_below_the_gap": 0.244, "electronic_polarisability_Å3_per_formula_unit": 33.5, "static_permittivity_tensor": [[9.3, 0, 0], [0, 9.3, 0], [0, 0, 8.47]], "electronic_permittivity_tensor": [[9.03, 0, 0], [0, 9.03, 0], [0, 0, 8.06]], "born_charges_e": [{"site": "Cu", "mean": 0.24, "tensor": [[0.18, 0.06, 0], [0.06, 0.25, 0], [0.01, -0.01, 0.29]]}, {"site": "Nb", "mean": 1.34, "tensor": [[1.27, 0, 0], [0, 1.27, 0], [0, 0, 1.46]]}, {"site": "Te", "mean": -0.41, "tensor": [[-0.94, 0.64, -0.47], [0.64, -0.2, 0.27], [-0.42, 0.24, -0.08]]}, {"site": "S", "mean": -0.83, "tensor": [[-0.19, 0, 0], [0, -0.19, 0], [0, 0, -2.1]]}], "infrared_active_frequencies_cm-1": [73, 117, 124, 137, 141, 147, 164, 168, 212, 254, 277, 407], "permittivity_that_each_adds": [0.03, 0.06, 0.04, 0.0, 0.0, 0.0, 0.02, 0.0, 0.0, 0.0, 0.08, 0.08], "other_optical_frequencies_cm-1": [65, 165], "highest_polar_longitudinal_frequency_cm-1": 413}, "structure": {"cell": {"a": 8.12, "c": 10.241}, "sites": [["Cu", "9b", 0.1605, 0.8395, 0], ["Nb", "3a", 0, 0, 0.1706], ["Te", "9b", 0.1777, 0.8223, 0.2547], ["S", "3a", 0, 0, 0.9445]], "relaxed_in": "r²SCAN+rVV10", "starting_structure": "a calculated one, made by putting other elements into a structure from the Materials Project or the Crystallography Open Database and relaxing it with the learned potential PET-OMat"}, "ground_state": {"method": "r²SCAN+rVV10", "program": "dft", "energy_above_hull_meV_per_atom": 22, "magnetic_order": "none"}, "notes_on_the_results": {"notes": ["Of the 0.32 that the ions add to the mean permittivity, 0.08 comes from the vibration at 277 cm⁻¹ (kinetic energy 59% Nb, 23% Te and 13% S), 0.08 from that at 407 cm⁻¹ (73% S and 25% Nb) and 0.06 from that at 117 cm⁻¹ (76% Te and 13% Cu). The polar vibrations' mean frequency, weighted by what each adds and taken over inverse squares, is 146 cm⁻¹.", "The lowest optical vibration's kinetic energy is 65% Te and 35% Cu, and the highest one's 73% S and 25% Nb."]}, "run_times": {"this_property": ["r²SCAN+rVV10 finite-difference Γ-point phonons with their ground state (8 atoms, 108 k-points): 54 s on 16 vCPUs (AMD EPYC).", "r²SCAN DFPT permittivity and Born charges with their ground state (8 atoms, 108 k-points, further k-points of its own for the field's response): 23 s on 16 vCPUs (AMD EPYC).", "Together these used 21 vCPU-minutes."]}}